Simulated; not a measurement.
{"formula": "YPdPt2", "space_group": "P4/mmm", "property": "electric field gradients and quadrupole couplings", "method": {"name": "r²SCAN", "program": "our DFT code", "known_error": "These runs use's own PAW data, which differ from the ground state's."}, "notes": ["The gradients are for atoms at rest. Vzz is the tensor's principal value of largest size. A coupling is the size of eQVzz/h, for the isotope's tabulated quadrupole moment Q (Stone, IAEA, INDC(NDS)-0833, 2021).", "Spin–orbit coupling is left out, which can move the gradients at and beside Pt. In our tests it moved some heavy elements' by next to nothing, and Bi's in Bi₂Se₃ by over half.", "We haven't compared a gradient at Pt with measurement, so the known error doesn't cover it."], "caution": "Some of these results are doubtful; see the notes after them.", "values": {"sites": {"Y": {"Vzz_1e21_V_per_m2": -1.96, "asymmetry": 0.0}, "Pd": {"Vzz_1e21_V_per_m2": -7.6, "asymmetry": 0.0, "isotope": "105Pd", "quadrupole_coupling_size_MHz": 121, "highest_NQR_line_MHz": 36.4}, "Pt": {"Vzz_1e21_V_per_m2": -13.5, "asymmetry": 0.14, "Vzz_axis": "at right angles to c"}}}, "structure": {"cell": {"a": 4.066, "c": 4.159}, "sites": [["Y", "1a", 0, 0, 0], ["Pd", "1c", 0.5, 0.5, 0], ["Pt", "2e", 0, 0.5, 0.5]], "relaxed_in": "r²SCAN", "starting_structure": "a calculated one from the Alexandria database"}, "ground_state": {"method": "r²SCAN", "program": "our DFT code", "energy_above_hull_meV_per_atom": 0, "magnetic_order": "none"}, "notes_on_the_results": {"notes": ["Among the atoms of Pt, Vzz lies along 2 different directions.", "By Löwdin's projections in our DFT code, Pt's d orbitals hold 9.06 electrons, and dxy + dx²−y² − (dxz + dyz)/2 − dz² is +0.04, with z along the axis of Vzz. These counts move charge from anions to cations, so they compare only between sites with like neighbours, and to about 0.03 electron. A positive imbalance makes Vzz more positive, but uneven p orbitals, which aren't counted, often outweigh it.", "The gradient at Pd and Pt is what is left of large parts that cancel. In our repeats of gradients over 0.3 × 10²¹ V/m² that passed our other checks, our DFT code's and VASP's sizes differed by over a quarter at 3 of 36 sites of Pd.", "At Y and Pd, a coarser mesh of k-points may change the gradient by up to a quarter, or by 0.04 × 10²¹ V/m² where it is small."]}, "run_times": {"this_property": ["Our DFT code, r²SCAN single point with electric field gradients (4 atoms, 14,400 k-points): 88 s on 4 vCPUs (Intel Xeon).", "Our DFT code, r²SCAN single point with electric field gradients on a coarser k-mesh as a check (4 atoms, 5,488 k-points): 52 s on 4 vCPUs (Intel Xeon).", "Our DFT code, r²SCAN single point (4 atoms, 2,816 k-points): 19 s on 4 vCPUs (AMD EPYC).", "Together these used 11 vCPU-minutes."]}}